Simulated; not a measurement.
{"material": "amorphous Si₅₉H₃₆O₅ at 1.807 g/cm³", "family": "covalent amorphous films", "design": {"base": "Si", "second": "O", "second_percent": 5, "third": "H", "third_percent": 36, "fourth": null, "fourth_percent": 0, "packing": 84}, "nominal_atomic_percent": {"H": 36.0, "O": 5.0, "Si": 59.0}, "method": "One cell of this glass, which learned potentials quenched from the melt and DFT then relaxed. One cell's values scatter about the glass's. Springs hindered gas molecules from forming while it was hot, and O from bonding to C or H. The density is an input. So fast a quench leaves far more dangling bonds than a real film has, and the composition may really crystallise or unmix. VASP then calculated the cells in r²SCAN+rVV10 at one k-point, without spin. A cell counts as relaxed if no force is over 0.15 eV/Å. A learned potential proposes how the ions follow a strain or a field, and directions in which it slides are pinned. That can leave one cell's modulus a fifth too high. The moduli are Voigt's averages, an upper bound. Neighbours are counted within 0.4 Å of the sum of their covalent radii but not across four-membered rings, and their means are over the atoms other than hydrogen. The mean bond length averages each kind of bond's median, and leaves out bonds to hydrogen. The formation energy is from the elements' crystals and molecules, whose runs had their own cutoff and k-meshes, with no correction. The electrons' responses are plain r²SCAN's. The spectrum is of independent electrons on a finer mesh, with the empty bands raised by HSE06's shift. The index is at 633 nm, from ε∞ in a finite field, with that spectrum's dispersion. A defect's absorption can pull a cell's index below √ε∞.", "check_against_measurements": {"summary": "Against measurements on deposited films, at their measured densities, this method's mean error, and its root-mean-square error in a change, were: Young's modulus 15% high and 31% (9 cases, and 4 with no value); index 31% high and 76% (10 cases, and 7 with no value); dielectric constant κ 4% low and 23% (13 cases, and 1 with no value). Over amorphous materials of all sorts, they were 1% high and 2% for 50 bond lengths, and 1% high and 13% for 53 coordination numbers. The index did no better than predicting no change. No formation energy or thermal conductivity was compared.", "properties": {"Young's modulus": {"bar": "missed, with an error in a change of 31%, against a bar of 22% and 143% for predicting no change", "least_change_taken_as_resolved": "37%"}, "dielectric constant κ": {"bar": "missed, with an error in a change of 23%, against a bar of 15% and 40% for predicting no change", "least_change_taken_as_resolved": "27%"}, "mean bond length": {"bar": "missed, with an error in a change of 2.7% among films, against a bar of 2% and 22% for predicting no change", "least_change_taken_as_resolved": "4%"}, "mean coordination number": {"bar": "missed, with an error in a change of 13% (15% among films), against a bar of 10% and 69% for predicting no change", "least_change_taken_as_resolved": "17%"}}, "failed": {"refractive index": "an error in a change of 76%, against a bar of 3.5% and 18% for predicting no change"}}, "caution": "Some of these results are doubtful; see the notes after them.", "atoms_in_the_cell": {"H": 48, "O": 6, "Si": 78}, "density_g_per_cm3": 1.807, "youngs_modulus_gpa": 51.698, "mean_coordination": 3.833, "mean_bond_length_angstrom": 2.282, "formation_energy_ev_per_atom": -0.017, "pressure_gpa": 1.376, "bulk_modulus_gpa": 33.714, "shear_modulus_gpa": 20.772, "failures": [], "structure_from_the_learned_potential": {"cubic_cell_side_angstrom": 12.898, "positions_angstrom": {"H": [[10.116, 4.211, 1.245], [1.182, 4.027, 12.559], [8.053, 6.113, 11.539], [5.318, 6.421, 9.018], [9.79, 6.423, 10.035], [10.143, 1.167, 3.14], [7.269, 12.6, 6.241], [3.005, 5.903, 8.54], [12.309, 8.363, 3.496], [1.167, 3.039, 3.944], [10.736, 11.216, 6.044], [4.499, 0.577, 10.526], [0.794, 5.884, 6.667], [9.576, 4.399, 7.205], [6.664, 2.225, 7.062], [3.93, 7.818, 7.605], [5.732, 11.692, 11.543], [10.536, 8.797, 5.844], [4.766, 11.918, 8.713], [3.69, 12.084, 6.573], [9.349, 10.363, 9.197], [0.452, 1.659, 5.732], [7.502, 2.404, 2.491], [7.166, 7.631, 4.317], [3.459, 2.761, 5.11], [11.473, 2.688, 2.844], [2.592, 0.779, 7.798], [12.725, 12.16, 2.326], [3.98, 5.172, 10.844], [12.401, 12.469, 5.15], [8.079, 4.221, 12.782], [11.199, 1.917, 5.193], [11.258, 6.542, 6.294], [3.214, 5.778, 4.465], [8.049, 6.022, 2.863], [5.777, 5.701, 1.787], [10.053, 5.578, 12.178], [1.703, 3.683, 6.557], [6.811, 5.068, 9.368], [8.421, 8.689, 6.683], [2.886, 9.862, 3.91], [8.845, 1.458, 5.171], [2.732, 2.606, 8.437], [9.522, 7.888, 2.762], [12.244, 4.025, 6.242], [12.164, 5.5, 4.166], [4.12, 4.578, 2.707], [1.734, 7.965, 8.396]], "O": [[1.925, 7.782, 5.186], [2.305, 9.694, 6.874], [10.619, 7.988, 8.237], [12.834, 8.476, 6.83], [11.415, 10.693, 3.511], [0.627, 10.066, 4.856]], "Si": [[9.001, 10.984, 12.088], [12.271, 11.959, 12.395], [5.54, 9.811, 5.828], [10.061, 1.488, 6.032], [8.71, 9.552, 10.29], [8.711, 6.961, 1.919], [2.242, 6.766, 3.937], [0.334, 5.719, 3.146], [0.23, 4.202, 9.315], [3.554, 3.301, 2.19], [2.977, 7.872, 2.009], [6.714, 6.634, 11.898], [12.466, 10.687, 10.325], [7.937, 11.815, 7.334], [6.522, 3.722, 9.919], [7.055, 8.175, 0.692], [5.545, 7.403, 10.101], [10.261, 5.606, 0.749], [1.49, 12.84, 0.024], [1.395, 9.569, 1.465], [7.352, 9.583, 7.197], [6.499, 1.652, 12.672], [4.893, 11.076, 1.66], [6.631, 9.272, 9.346], [10.19, 12.227, 6.985], [7.572, 1.112, 1.736], [9.622, 3.008, 7.745], [7.877, 10.586, 3.0], [5.301, 5.405, 0.404], [4.226, 3.697, 10.801], [5.926, 0.888, 4.822], [3.533, 11.176, 3.645], [5.859, 0.158, 10.974], [3.848, 9.276, 7.318], [4.685, 10.509, 9.183], [1.645, 11.513, 9.727], [3.471, 7.907, 11.031], [4.728, 3.163, 0.136], [9.987, 2.104, 11.295], [0.734, 0.429, 2.165], [6.477, 8.897, 3.938], [2.284, 0.196, 3.834], [11.256, 2.802, 9.44], [2.941, 11.049, 0.268], [1.373, 12.837, 7.801], [0.76, 0.208, 5.58], [10.233, 7.829, 9.836], [7.237, 10.494, 0.701], [0.535, 4.47, 7.005], [7.481, 0.157, 9.279], [10.141, 11.072, 2.51], [1.138, 5.522, 12.537], [12.416, 6.396, 1.097], [9.804, 0.445, 1.886], [12.781, 9.782, 3.424], [9.374, 12.838, 10.616], [11.21, 1.181, 0.127], [1.25, 3.653, 2.577], [7.943, 3.188, 11.726], [1.479, 0.795, 10.739], [7.447, 2.296, 8.347], [3.219, 6.565, 0.098], [6.454, 12.466, 3.012], [12.595, 0.897, 9.212], [5.168, 8.726, 2.047], [3.929, 1.852, 4.016], [11.045, 12.085, 9.156], [12.438, 8.585, 0.295], [11.291, 7.937, 6.77], [2.272, 6.95, 9.307], [0.452, 6.227, 10.442], [10.866, 10.331, 0.467], [12.253, 8.333, 10.881], [2.252, 2.851, 9.819], [3.208, 10.225, 10.943], [4.721, 11.934, 5.494], [12.434, 2.337, 1.76], [1.188, 8.996, 5.942]]}}, "structure_relaxed_by_dft": {"cubic_cell_side_angstrom": 12.898, "positions_angstrom": {"H": [[10.096, 4.191, 1.17], [1.185, 4.015, 12.571], [8.078, 6.124, 11.579], [5.344, 6.396, 8.981], [9.708, 6.497, 9.906], [10.158, 1.146, 3.168], [7.274, 12.519, 6.287], [2.972, 5.818, 8.548], [12.353, 8.375, 3.542], [1.178, 3.027, 3.948], [10.791, 11.178, 6.1], [4.467, 0.578, 10.535], [0.741, 5.905, 6.691], [9.523, 4.363, 7.246], [6.637, 2.198, 7.112], [3.94, 7.77, 7.589], [5.679, 11.659, 11.537], [10.51, 8.812, 5.786], [4.753, 11.9, 8.674], [3.601, 11.99, 6.5], [9.272, 10.452, 9.253], [0.555, 1.667, 5.655], [7.562, 2.515, 2.37], [7.181, 7.638, 4.305], [3.419, 2.904, 5.092], [11.492, 2.664, 2.904], [2.591, 0.777, 7.778], [12.826, 12.143, 2.41], [3.993, 5.2, 10.832], [12.47, 12.488, 5.038], [8.038, 4.198, 12.823], [11.275, 1.88, 5.3], [11.26, 6.575, 6.388], [3.169, 5.731, 4.493], [8.091, 6.004, 2.834], [5.823, 5.684, 1.785], [10.105, 5.592, 12.108], [1.651, 3.695, 6.531], [6.821, 5.035, 9.377], [8.412, 8.616, 6.69], [2.962, 10.047, 3.554], [8.913, 1.409, 5.164], [2.689, 2.629, 8.423], [9.553, 7.893, 2.703], [12.174, 4.039, 6.258], [12.116, 5.445, 4.169], [4.078, 4.696, 2.638], [1.72, 7.894, 8.363]], "O": [[1.963, 7.786, 5.203], [2.323, 9.682, 6.902], [10.627, 8.167, 8.233], [12.82, 8.552, 6.761], [11.444, 10.694, 3.536], [0.758, 10.107, 4.799]], "Si": [[8.949, 11.029, 12.147], [12.238, 11.96, 12.391], [5.55, 9.787, 5.851], [10.089, 1.446, 6.077], [8.666, 9.597, 10.336], [8.728, 6.955, 1.882], [2.212, 6.736, 3.968], [0.295, 5.716, 3.174], [0.198, 4.199, 9.329], [3.534, 3.387, 2.172], [2.948, 7.827, 2.024], [6.726, 6.641, 11.887], [12.464, 10.672, 10.327], [7.961, 11.757, 7.368], [6.508, 3.703, 9.953], [7.01, 8.166, 0.72], [5.553, 7.369, 10.077], [10.264, 5.591, 0.69], [1.481, 12.804, 12.896], [1.371, 9.528, 1.443], [7.369, 9.53, 7.217], [6.47, 1.607, 12.68], [4.913, 10.979, 1.467], [6.626, 9.256, 9.363], [10.209, 12.189, 7.024], [7.587, 1.152, 1.747], [9.596, 2.968, 7.775], [7.892, 10.638, 3.139], [5.328, 5.4, 0.403], [4.21, 3.716, 10.808], [5.841, 0.975, 4.971], [3.726, 11.335, 3.533], [5.824, 0.127, 10.97], [3.862, 9.228, 7.32], [4.69, 10.494, 9.168], [1.626, 11.505, 9.678], [3.476, 7.862, 11.003], [4.716, 3.156, 0.133], [9.977, 2.116, 11.322], [0.774, 0.437, 2.143], [6.466, 8.894, 3.951], [2.373, 0.287, 3.762], [11.252, 2.77, 9.448], [2.906, 10.981, 0.19], [1.362, 12.842, 7.754], [0.83, 0.205, 5.507], [10.197, 7.901, 9.805], [7.25, 10.517, 0.852], [0.483, 4.478, 7.003], [7.466, 0.11, 9.298], [10.154, 11.054, 2.554], [1.14, 5.512, 12.551], [12.406, 6.384, 1.111], [9.8, 0.429, 1.914], [12.822, 9.792, 3.418], [9.344, 12.859, 10.656], [11.194, 1.181, 0.159], [1.234, 3.663, 2.588], [7.917, 3.168, 11.759], [1.493, 0.782, 10.725], [7.429, 2.255, 8.393], [3.228, 6.547, 0.091], [6.631, 12.635, 3.269], [12.587, 0.857, 9.219], [5.127, 8.686, 2.068], [3.932, 1.993, 4.02], [11.014, 12.064, 9.213], [12.393, 8.567, 0.298], [11.277, 8.006, 6.756], [2.258, 6.891, 9.298], [0.432, 6.219, 10.464], [10.847, 10.339, 0.491], [12.225, 8.309, 10.884], [2.236, 2.862, 9.818], [3.164, 10.169, 10.874], [4.737, 11.903, 5.534], [12.431, 2.324, 1.798], [1.221, 9.023, 5.923]]}}, "notes_on_the_results": {"known_limit": "A later test found that the cells of amorphous Si₅₉H₃₆O₅ at 1.807 g/cm³ (a packing of 84) have partly unmixed. On average, Si is 80% of the atoms in a cell's richer half and 40% in the other, where a random mix would give about 66% and 52%. The means over the cells may therefore depend on their size, and needn't be a uniform film's. "}, "run_times": ["melt and quenches on learned NEPs in LAMMPS, and an anneal on PET-MAD-S 1.6, 6 runs (132 to 134 atoms): 3,430 to 7,039 s each on 4 vCPUs (AMD EPYC, Intel Xeon).", "r²SCAN+rVV10 relaxation in VASP, 6 runs (132 to 134 atoms): 810 to 1,391 s each on 16 vCPUs (AMD EPYC, Intel Xeon).", "r²SCAN response to a field in VASP, 4 runs (132 to 134 atoms): 1,088 to 2,388 s each on 16 vCPUs (AMD EPYC, Intel Xeon).", "r²SCAN+rVV10 force constants in VASP, 4 runs (132 to 134 atoms): 1,002 to 1,865 s each on 16 vCPUs (AMD EPYC, Intel Xeon).", "r²SCAN+rVV10 elastic constants in VASP, 6 runs (132 to 134 atoms): 1,760 to 3,104 s each on 16 vCPUs (AMD EPYC, Intel Xeon).", "HSE06 levels in VASP, 4 runs (132 to 134 atoms): 326 to 645 s each on 16 vCPUs (AMD EPYC, Intel Xeon).", "r²SCAN optical spectrum in VASP, 4 runs (132 to 134 atoms): 923 to 1,863 s each on 16 vCPUs (AMD EPYC).", "r²SCAN response to a field in VASP (again, by damped steps, as the Born charges had missed their sum rule) (132 atoms): 5,858 s on 16 vCPUs (AMD EPYC)."]}